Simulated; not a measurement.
{"formula": "Ag3SbSe4", "space_group": "I-42m", "property": "plasma frequency and Fermi velocity", "method": {"name": "r²SCAN+rVV10", "program": "The DFT code and BoltzTraP2 26.3.1", "known_error": "In our tests on 28 metals, its plasma frequencies missed the measured ones by 13% in the median and were mostly too high, most of all in the magnets Fe and FeSn, at 1.7 and 2.6 times the measured."}, "notes": ["The remaining notes are on the crystal's structure and ground state.", "r²SCAN+rVV10 puts Cu's and Ag's filled d levels too high, so such a compound's gap is typically 0.6 to 1.1 eV too narrow, and can close."], "caution": "Some of these results are doubtful; see the notes after them.", "values": {"plasma_frequency_eV": null, "rms_fermi_velocity_1e5_m_per_s": null, "resistivity_times_mean_free_path_1e-16_ohm_m2": null}, "structure": {"cell": {"a": 6.041, "c": 11.893}, "sites": [["Ag", "2a", 0, 0, 0], ["Ag", "4d", 0, 0.5, 0.25], ["Sb", "2b", 0, 0, 0.5], ["Se", "8i", 0.2413, 0.2413, 0.3765]], "relaxed_in": "r²SCAN+rVV10", "starting_structure": "a calculated one from the Alexandria database"}, "ground_state": {"method": "r²SCAN+rVV10", "program": "dft", "energy_above_hull_meV_per_atom": 52, "magnetic_order": "none"}, "notes_on_the_results": {"notes": ["BoltzTraP2 interpolated the bands from 1590 irreducible k-points. The sums over the Fermi surface are at 300 K, without spin–orbit coupling. The plasma frequency is Drude's, unscreened. All electrons are taken to have one mean free path λ, which isn't calculated. Correlations that make electrons heavier are left out. The figures below failed a check, so they are only a guide, and aren't given as values.", "The plasma frequency is 0.18 eV in the ab plane and 0.18 along c, with a root mean square of 0.18. The root-mean-square velocity is 4.00 × 10⁵ m/s.", "The resistivity times λ is 7800 × 10⁻¹⁶ Ω m² in the ab plane and 7700 along c, with a harmonic mean of 7800. A product of over 999 isn't given as a value, since it is only rough, and the k-mesh's noise can make it far too low.", "With under 0.02 states per eV and atom at the Fermi level the sums are unsure, since the k-meshes may miss or misjudge such small pockets of carriers. The valence and conduction bands overlap by next to nothing, if at all, so the number of carriers depends strongly on the temperature.", "These figures aren't settled: between the two densest k-meshes that were used, the plasma frequency differs by 6%.", "A plasma frequency under 0.2 eV may be mostly the k-mesh's noise.", "These figures fail our check of the slopes at some points, where the interpolated ones are about 8% too steep."]}, "run_times": {"this_property": ["r²SCAN+rVV10 single point with band energies (8 atoms, 200 k-points, bands at 46 k-points): 25 s on 4 vCPUs (AMD EPYC).", "r²SCAN+rVV10 single point with band energies, 9 runs (8 atoms, 200 k-points): from 14 s (bands at 100 k-points) to 1.8 min (bands at 795 k-points) on 16 vCPUs, summing to 7.8 min.", "BoltzTraP2, band interpolation and Boltzmann transport, 5 runs (8 atoms, 4 bands): from 3 s (46 irreducible k-points) to 22 s (1,590 irreducible k-points) on 4 vCPUs (AMD EPYC), summing to 38 s.", "Together these used 2.2 vCPU-hours."]}}